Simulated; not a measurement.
{"formula": "AgNiPd2O6", "space_group": "C2/m", "property": "Bader charges", "method": {"name": "r²SCAN+U (U = 2.4 eV on Ni), with Bader's analysis of the density", "program": "our DFT code", "known_error": "In our tests on over 100 crystals, our DFT code's and VASP's mean charges of an element differed by 0.01 e in the median, and by about 0.3 e at most, in perchlorates, where our DFT code's match a calculation with all the electrons."}, "notes": ["A Bader charge is not an oxidation state: in a salt it's usually smaller, and in an alloy it also counts how the atoms share the space.", "Our own script averages the atoms' charges, and gives any maximum of the density on a bond between two like atoms of a non-metal or metalloid to those atoms.", "Electrons between the atoms, as in an electride, count as an atom's unless the density has a maximum there.", "The remaining notes are on the crystal's structure and ground state.", "r²SCAN+U can choose the wrong magnetic order, or give one to a crystal that really has none."], "caution": "The crystal's structure or ground state is in some doubt; see the notes after the results.", "structure": {"cell": {"a": 5.223, "b": 8.906, "c": 5.915, "beta": 106.85}, "sites": [["Ag", "2a", 0, 0, 0], ["Ni", "2d", 0, 0.5, 0.5], ["Pd", "4h", 0, 0.1668, 0.5], ["O", "4i", 0.2089, 0, 0.6897], ["O", "8j", 0.2215, 0.3427, 0.6727]], "relaxed_in": "r²SCAN+U (U = 2.4 eV on Ni)", "starting_structure": "a calculated one, made by putting other elements into a structure from the Materials Project or the Crystallography Open Database and relaxing it with the learned potential PET-OMat"}, "values": {"mean_charges_e": {"Ag": 0.83, "Ni": 1.43, "Pd": 1.46, "O": -0.86}, "mean_basin_volumes_Å3": {"Ag": 20.8, "Ni": 7.9, "Pd": 11.2, "O": 12.8}}, "ground_state": {"method": "r²SCAN+U", "program": "our DFT code", "energy_above_hull_meV_per_atom": 54, "magnetic_order": "ferromagnetic", "kind_of_order_is_decided_in_this_method": false}, "notes_on_the_results": {"notes": ["The basins leave out 3% of the cell, where the density is under 0.001 electrons per bohr³.", "The remaining notes are on the crystal's structure and ground state.", "The magnetic order is undecided, since the lowest states are too close to rank with confidence.", "The gap depends on the order: in r²SCAN+U and on the same k-points, another state, with opposed spins and no net moment, has a gap of 0.40 eV.", "The crystal comes out as a metal with its U, which suits insulators: a U favours moments, and an order of charges or orbitals that would open a gap can be missed."]}, "run_times": {"this_property": ["Our DFT code, r²SCAN+U single point with Bader charges (10 atoms, 720 k-points, spin-polarised): 59 s on 16 vCPUs (AMD EPYC)."]}}